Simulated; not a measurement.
{"formula": "Ba2Cu2FeO6", "space_group": "C2/m", "property": "relaxed structure and formation energy", "method": {"name": "r²SCAN+U (U = 3 eV on Cu and 2.5 eV on Fe)", "program": "dft", "known_error": "On oxides, oxysalts and halides of mono- and divalent Cu in our tests, each left out of the fit of its elements' energies, it missed measured formation enthalpies by 0.02 eV per atom on average. Its competing phases and elements may have used any of our builds. Put on one zero, their energies agreed within 0.13 meV per atom in nine of ten, but about one magnetic run in fifty ended in another state."}, "notes": ["A learned potential took the relaxation's first steps, and DFT finished it. No distortion of lower symmetry was looked for, except any that an order of spins or orbitals brings, so the crystal may be unstable against one.", "The hull is built from a list of measured and predicted phases of these elements, in the same method. Most of those were relaxed by a learned potential and then loosely by DFT, which in a few left the potential's cell as it was.", "The energies of the metals with a U, and of O₂, F₂ and Cl₂, each have a shift that is fitted to measured formation enthalpies.", "The states at the Fermi level are averaged over about 0.1 eV.", "A label such as O1 counts that element's sites, in the structure's order.", "The formation energy is relative to bcc Ba, Cu's fitted energy, Fe's fitted energy and O₂'s fitted energy.", "Our list of phases has no other structure of this formula, so none was compared.", "r²SCAN+U can choose the wrong magnetic order, or give one to a crystal that really has none.", "With a U, an order of the d orbitals can distort a crystal far more than it really does."], "caution": "Some of these results are doubtful; see the notes after them.", "values": {"formation_energy_eV_per_atom": -1.702, "energy_above_hull_meV_per_atom": 148, "band_gap_eV": 0.0, "states_at_fermi_level_per_eV_per_atom": 0.22, "unenhanced_sommerfeld_coefficient_mJ_per_K2_per_mol_of_atoms": 0.53, "density_g_per_cm3": 6.01, "volume_Å3_per_atom": 13.91, "magnetic_order": "ferrimagnetic", "kind_of_order_is_decided_in_this_method": true, "net_moment_μB_per_formula_unit": 2.0, "dimensions_of_bonding": 3, "is_polar": false, "nearest_neighbours_Å": {"Cu–O": 1.82, "Fe–O": 1.96, "Ba–O": 2.66}, "neighbours": {"Ba": "11 O at 2.66 to 3.15 Å and 1 Cu at 3.08 Å", "Cu": "3 O (1 at 1.82 and 2 at 1.83 Å) and 1 Cu at 2.64 Å [CuO₃ trigonal plane]", "Fe": "6 O (2 at 1.96 and 4 at 1.98 Å) [FeO₆ octahedron, angles 86 to 94°]", "O1": "1 Cu at 1.82 Å, 1 Fe at 1.96 Å (Cu–O–Fe 125°) and 3 Ba (1 at 2.66 and 2 at 2.87 Å)", "O2": "1 Cu at 1.83 Å, 1 Fe at 1.98 Å (Cu–O–Fe 156°) and 4 Ba (1 at 2.86, 1 at 2.90 and 2 at 3.15 Å)"}, "shortest_distances_of_other_pairs_Å": {"Cu–Fe": 3.35, "Ba–Fe": 3.56, "Ba–Ba": 3.82}, "lowest_mixture_of_other_formulas": [{"formula": "Ba2Cu3O6", "space_group": "P2/m", "share_of_atoms": 0.5, "formation_energy_eV_per_atom": -1.617, "structure_is_from": "Alexandria"}, {"formula": "Ba2Fe2O5", "space_group": "P2_1/c", "share_of_atoms": 0.409, "formation_energy_eV_per_atom": -2.365, "structure_is_from": "the Materials Project"}, {"formula": "CuO", "space_group": "C2/c", "share_of_atoms": 0.091, "formation_energy_eV_per_atom": -0.813, "structure_is_from": "the Materials Project"}], "energy_above_that_mixture_meV_per_atom": 148}, "structure": {"cell": {"a": 10.198, "b": 5.725, "c": 6.695, "beta": 128.44}, "sites": [["Ba", "4i", 0.236, 0, 0.6752], ["Cu", "4i", 0.4047, 0, 0.249], ["Fe", "2a", 0, 0, 0], ["O", "4i", 0.2407, 0, 0.2824], ["O", "8j", 0.0165, 0.2374, 0.8007]], "relaxed_in": "r²SCAN+U (U = 3 eV on Cu and 2.5 eV on Fe)", "before_relaxation": {"source": "a calculated one from the Alexandria database", "space_group": "R-3m", "cell": {"a": 5.867, "c": 16.315}, "sites": [["Ba", "6c", 0, 0, 0.222], ["Cu", "6c", 0, 0, 0.4167], ["Fe", "3a", 0, 0, 0], ["O", "18h", 0.1538, 0.8462, 0.0794]]}}, "notes_on_the_results": {"notes": ["The crystal's relaxation began in space group R-3m with 11 atoms in the primitive cell, and didn't keep that symmetry.", "Through its 11 O, Ba shares faces with 4 Ba and 3 Fe, edges with 2 Ba, 4 Cu and 1 Fe, and corners with 10 Ba and 3 Cu. Through its 3 O, Cu shares edges with 4 Ba, and corners with 3 Ba and 3 Fe. Through its 6 O, Fe shares faces with 6 Ba, edges with 2 Ba, and corners with 6 Cu.", "Occupations of the d shells' natural orbitals, out of 1 for each spin, with U = 3 eV on Cu and 2.5 eV on Fe: Cu, majority 1.00 × 2, 0.99 × 2, 0.97 and minority 1.00, 0.99, 0.96, 0.91, 0.57; Fe, majority 0.99 × 3, 0.93, 0.90 and minority 0.30, 0.29, 0.13 × 2, 0.12.", "The electrons with a U may settle in several states, and this is the lowest that a search found in this cell. The orbitals with a U have less symmetry than the starting structure, and the atoms were free to follow.", "The crystal comes out as a metal with its U, which suits insulators: a U favours moments, and an order of charges or orbitals that would open a gap can be missed."]}, "run_times": {"relaxation_and_ground_state": ["The learned potential PET-OMat, first guess at the structure, which DFT may not use (11 atoms): 7 s on 4 vCPUs (AMD EPYC).", "r²SCAN+U single point, 15 runs (11 atoms): from 8 s to 68 s (both of those: 4×4×4 k-mesh, spin-polarised) on 4 vCPUs (AMD EPYC), summing to 5.1 min.", "r²SCAN+U single point, 34 runs (spin-polarised): from 8 s (11 atoms, 180 k-points, light settings) to 40 s (22 atoms, 300 k-points) on 16 vCPUs (AMD EPYC), summing to 9.1 min.", "r²SCAN+U search for the lowest filling of the orbitals, 4 runs (11 atoms, spin-polarised, light settings): from 13 s to 3.9 min (both of those: 3×3×3 k-mesh) on 4 vCPUs (AMD EPYC), summing to 7.7 min.", "r²SCAN+U relaxation, 10 runs (spin-polarised): from 18 s (11 atoms, 256 k-points, 2 steps) to 91 s (11 atoms, 280 k-points, 17 steps) on 16 vCPUs (AMD EPYC), summing to 7.6 min.", "r²SCAN+U single point with band energies, 3 runs (11 atoms, 600 k-points, spin-polarised): from 23 s (bands at 15 k-points) to 35 s (bands at 396 k-points) on 16 vCPUs (AMD EPYC), summing to 82 s.", "Together these used 5.7 vCPU-hours."]}}